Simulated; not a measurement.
{"formula": "MgSe2", "space_group": "Pa-3", "property": "Seebeck coefficient against doping and temperature", "of": {"carriers": "electrons"}, "method": {"name": "Boltzmann equation at a constant relaxation time, on r²SCAN's bands with spin–orbit coupling", "program": "The DFT code and BoltzTraP2 26.3.1"}, "notes": ["BoltzTraP2 interpolated the bands from 173 k-points that symmetry leaves distinct, and misses further points near the edges by about 2 meV.", "Each mass is that of one parabolic band with as many electrons and the same conductivity or Seebeck coefficient.", "While one sign of carrier conducts, the coefficient depends on how the relaxation time changes with energy, and not on its length. The second set of values has scattering in proportion to the density of states, which in doped crystals missed measurements by more, nearly always falling short, and sometimes had the wrong sign.", "Doping only moves the Fermi level in the static crystal's bands, which is crude at 10²¹ per cm³. Phonon drag and polarons are left out, and whether the crystal can be so doped or so heated isn't calculated.", "The remaining notes are on the crystal's structure and ground state.", "The gap in r²SCAN is typically 20 to 30% too narrow, by our tests."], "caution": "Some of these results are doubtful; see the notes after them.", "structure": {"cell": {"a": 6.473}, "sites": [["Mg", "4a", 0, 0, 0], ["Se", "8c", 0.394, 0.394, 0.394]], "relaxed_in": "r²SCAN", "starting_structure": "a calculated one from the Materials Project"}, "values": {"net_doping_per_cm3": [1e+18, 1e+19, 1e+20, 1e+21], "seebeck_coefficient_microvolt_per_K": {"300 K": [-638, -441, -248, -88], "600 K": [-728, -529, -332, -146], "900 K": [-779, -581, -383, -192]}, "seebeck_coefficient_with_scattering_by_density_of_states_microvolt_per_K": {"300 K": [-575, -378, -188, -31], "600 K": [-664, -466, -269, -84], "900 K": [-721, -522, -325, -134]}, "conductivity_over_relaxation_time_1e18_per_ohm_m_s": {"300 K": [0.036, 0.36, 3.5, 29], "600 K": [0.025, 0.25, 2.5, 20], "900 K": [0.017, 0.17, 1.7, 15]}, "fermi_level_above_the_conduction_band_bottom_eV": {"300 K": [-0.13, -0.07, 0.0, 0.1], "600 K": [-0.32, -0.2, -0.08, 0.06], "900 K": [-0.55, -0.37, -0.19, 0.0]}, "conductivity_mass_in_electron_masses": {"300 K": [0.78, 0.79, 0.8, 0.97], "600 K": [1.1, 1.1, 1.1, 1.4], "900 K": [1.6, 1.6, 1.7, 1.9]}, "seebeck_mass_in_electron_masses": {"300 K": [3.1, 3.1, 3.1, 3.1], "600 K": [3.1, 3.1, 3.1, 2.9], "900 K": [3.1, 3.1, 3.0, 3.0]}, "highest_power_factor_over_relaxation_time_1e10_W_per_m_K2_s": {"300 K": 28, "600 K": 46, "900 K": 54}, "doping_at_that_power_factor_per_cm3": {"300 K": 4e+20, "600 K": 6e+20, "900 K": 1e+21}, "seebeck_coefficient_at_that_power_factor_microvolt_per_K": {"300 K": -145, "600 K": -182, "900 K": -192}, "gap_of_these_bands_eV": 2.06}, "ground_state": {"method": "r²SCAN", "program": "dft", "energy_above_hull_meV_per_atom": 0, "magnetic_order": "none"}, "notes_on_the_results": {"notes": ["The bands have a gap of 2.06 eV, against a gap of 2.08 eV without spin–orbit coupling.", "Within 0.3 eV of their bottom, the conduction bands have minima at a point near k = (0.25, 0.25, 0.25) (8 valleys) and at Γ (one valley, 0.09 eV higher). Here k is in the reciprocal axes of the conventional cell. Valleys with a barrier of under 15 meV between them count as one.", "The highest power factor is sought among the dopings of 10¹⁷ to 10²¹ per cm³ that give the coefficient the carriers' own sign, and leave the Fermi level within 0.5 eV of the gap. At 900 K it is still rising at one of those limits."], "on_the_method": {"known_error": "In our only tests with gaps over 1 eV in r²SCAN, on three oxides and TiCoSb, whose gaps reach 2.2 eV, it fell short of all 14 measured coefficients, typically by a third."}}, "run_times": {"this_property": ["r²SCAN+SOC single point with band energies, 3 runs (12 atoms, 32 k-points): from 9 s (bands at 15 k-points) to 32 s (bands at 108 k-points) on 16 vCPUs (AMD EPYC), summing to 69 s.", "BoltzTraP2, band interpolation and Boltzmann transport (12 atoms, 12 bands, 173 irreducible k-points): 3 s on 4 vCPUs (AMD EPYC).", "BoltzTraP2, band interpolation and search for valleys (12 atoms, 12 bands, 173 irreducible k-points): 2 s on 4 vCPUs (AMD EPYC).", "Together these used 19 vCPU-minutes."]}}